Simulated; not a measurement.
{"formula": "BaFeRuP2", "space_group": "I-4m2", "property": "Mössbauer parameters", "of": {"nucleus": "99Ru"}, "method": {"name": "r²SCAN", "program": "dft", "known_error": "In our tests its isomer shifts missed 11 measured ones by 0.06 mm/s on average, of a range of 1.9."}, "notes": ["The parameters are for atoms at rest. Velocities are for the γ ray of 89.4 keV. The coupling is eQVzz, for the excited level's tabulated quadrupole moment Q of +231 mb (Stone, IAEA, INDC(NDS)-0833, 2021).", "The hyperfine field rests on the calculated magnetic order, leaves out its orbital and dipolar parts, which can be as large, and isn't given as a value. In our tests on two oxides, with parallel spins, it was 0.9 and 2.9 times the measured one.", "The isomer shift is against Ru metal, from the density at the nucleus by a straight line that is fitted to the measured shifts of 11 sites. Four of those are complex ions, which we calculated in salts of our own choice. We haven't compared this nucleus's calculated couplings with measured ones.", "The gradients are those of the magnetic state, whose order, uneven filling of the orbitals or slight distortion can give a site a gradient or an asymmetry that the structure's symmetry forbids.", "The remaining notes are on the crystal's structure and ground state.", "r²SCAN puts the magnetic metals Cr, Fe and Co too low in energy beside many of their compounds, so one that has been made can seem unstable, most of all where that element is among its competing phases.", "r²SCAN can give a metal moments that are too large, or that the real one lacks, and can choose the wrong order."], "structure": {"cell": {"a": 3.921, "c": 12.603}, "sites": [["Ba", "2a", 0, 0, 0], ["Fe", "2c", 0, 0.5, 0.25], ["Ru", "2d", 0, 0.5, 0.75], ["P", "4e", 0, 0, 0.3453]], "relaxed_in": "r²SCAN", "starting_structure": "a calculated one from the Alexandria database"}, "values": {"sites": {"Ru": {"isomer_shift_mm_per_s": -0.29, "quadrupole_coupling_mm_per_s": 0.32, "Vzz_1e21_V_per_m2": 4.11, "asymmetry": 0.0, "Vzz_axis": "along c", "contact_hyperfine_field_T": null}}}, "ground_state": {"method": "r²SCAN", "program": "dft", "energy_above_hull_meV_per_atom": 48, "magnetic_order": "antiferromagnetic"}, "notes_on_the_results": {"notes": ["At Ru the calculation gives a contact hyperfine field of size 0.2 T.", "By Löwdin's projections, Ru's d orbitals hold 7.49 electrons, and dxy + dx²−y² − (dxz + dyz)/2 − dz² is −0.17, with z along the axis of Vzz. These counts move charge from anions to cations, so they compare only between sites with like neighbours, and to about 0.03 electron. A positive imbalance makes Vzz more positive, but uneven p orbitals, which aren't counted, often outweigh it."]}, "run_times": {"this_property": ["r²SCAN single point with electric field gradients, 2 runs (10 atoms, spin-polarised): 61 s (972 k-points) and 2.7 min (2,160 k-points) on 16 vCPUs (AMD EPYC).", "r²SCAN single point (10 atoms, 480 k-points, spin-polarised): 41 s on 16 vCPUs (AMD EPYC).", "Together these used 71 vCPU-minutes."]}}